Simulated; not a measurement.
{"formula": "FeSn2(BO3)2", "space_group": "C2/m", "property": "a calculation that gave no result", "of": {"calculation": "the peeling of one layer"}, "method": {"name": "the peeling of one layer, for the crystal as relaxed in r²SCAN+U+rVV10 (U = 2.5 eV on Fe)", "program": "The DFT code for the ground state"}, "notes": ["Those differ slightly, which adds to the error of any difference between the runs, and can by itself fail a check.", "The remaining notes are on the crystal's structure and ground state.", "In our tests on oxides, the gap in r²SCAN with a U missed measured ones by 0.5 eV on average, and was about as often too wide as too narrow.", "r²SCAN+U+rVV10 can choose the wrong magnetic order, or give one to a crystal that really has none."], "caution": "The crystal's structure or ground state is in some doubt; see the notes after the results.", "structure": {"cell": {"a": 8.021, "b": 5.64, "c": 6.283, "beta": 96.93}, "sites": [["Fe", "2a", 0, 0, 0], ["Sn", "4i", 0.2901, 0, 0.6714], ["B", "4i", 0.3982, 0, 0.1517], ["O", "4i", 0.2568, 0, 0.0064], ["O", "8j", -0.0192, 0.2938, 0.2241]], "relaxed_in": "r²SCAN+U+rVV10 (U = 2.5 eV on Fe)", "starting_structure": "a calculated one from the Open Quantum Materials Database"}, "ground_state": {"method": "r²SCAN+U+rVV10", "program": "dft", "energy_above_hull_meV_per_atom": 152, "magnetic_order": "antiferromagnetic"}, "notes_on_the_results": {"notes": ["One of the crystal's layers was to be taken out into vacuum, but its magnetic electrons settled in another state than they have in the crystal, so the two energies can't be compared.", "The remaining notes are on the crystal's structure and ground state.", "The crystal's relaxation moved far from the starting structure."]}, "run_times": {"this_calculation": ["r²SCAN+U+rVV10 single point, 2 runs (22 atoms, spin-polarised): 15 s (75 k-points) and 41 s (15 k-points, cell with vacuum) on 16 vCPUs (AMD EPYC).", "r²SCAN+U+rVV10 single point (22 atoms, 15 k-points, spin-polarised, cell with vacuum): 1.9 min on 16 vCPUs (AMD EPYC).", "Together these used 46 vCPU-minutes."]}}